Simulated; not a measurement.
{"formula": "GaMo4Se8", "space_group": "F-43m", "property": "magnetic ground state among collinear orders", "method": {"name": "r²SCAN", "program": "dft", "known_error": "On insulators without a U in our tests, it told rightly whether a magnet has a net moment or is an antiferromagnet in 124 of 135, missed measured ordered moments by 0.4 μB on average, and gave an order to 9 of 22 that really have none."}, "notes": ["The moments are spins alone, and a site's is that within a sphere whose radius is about 0.4 of its atom's shortest bond."], "caution": "Some of these results are doubtful; see the notes after them.", "structure": {"cell": {"a": 10.252}, "sites": [["Ga", "4a", 0, 0, 0], ["Mo", "16e", 0.4007, 0.4007, 0.4007], ["Se", "16e", 0.1361, 0.1361, 0.1361], ["Se", "16e", 0.6352, 0.6352, 0.6352]], "relaxed_in": "r²SCAN", "starting_structure": "a measured one from the Crystallography Open Database"}, "values": {"magnetic_order": "ferromagnetic", "kind_of_order_is_decided_in_this_method": false, "net_moment_μB_per_formula_unit": 1.0, "magnetisation_T": 0.043, "site_moments_μB": {"Mo": 0.19}, "list_of_orders": [{"order": "parallel spins", "energy_meV_per_magnetic_atom": 0}, {"order": "spins opposed in all of the Mo–Mo pairs at 4.40 Å", "energy_meV_per_magnetic_atom": 1.0}]}, "ground_state": {"method": "r²SCAN", "program": "dft", "energy_above_hull_meV_per_atom": 13}, "notes_on_the_results": {"notes": ["By their coarse meshes of k-points, the list's energies can be several meV off.", "The magnetic order is undecided, since the lowest states are too close to rank with confidence. One of them has opposed spins and no net moment, and the values are for another.", "This is the lowest state found from 19 collinear starts. The list's distances and energies, per Mo, are from rougher runs with fewer k-points, on one structure close to the final one. With the two compared states relaxed and with the full k-points, the best other state lies 1.0 meV per Mo higher. In the rougher runs, an opposed order at +1.0 meV per Mo has a gap in r²SCAN that is 0.09 eV wider than parallel spins'.", "Parallel spins gain 32 meV per Mo on leaving the crystal's symmetry, under which the electrons share a degenerate level's orbitals equally. That comes from filling some of those orbitals rather than others, together with the distortion, and mostly from the filling if the atoms hardly move.", "A distortion to a lower symmetry strains the crystal by up to 1.2% and shifts atoms by up to 0.06 Å, which is averaged out in the structure that is given. Before that averaging, 3/4 of Mo has 6 Se at 2.45 to 2.77 Å and 1/4 has 6 Se (3 at 2.47 and 3 at 2.79 Å).", "In r²SCAN, a gap as narrow as this crystal's is often half the real one, or less."]}}